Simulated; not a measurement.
{"formula": "YAsSe", "space_group": "Pnma", "property": "plasma frequency and Fermi velocity", "method": {"name": "r²SCAN", "program": "The DFT code and BoltzTraP2 26.3.1", "known_error": "In our tests on 28 metals, its plasma frequencies missed the measured ones by 13% in the median and were mostly too high, most of all in the magnets Fe and FeSn, at 1.7 and 2.6 times the measured."}, "caution": "Some of these results are doubtful; see the notes after them.", "structure": {"cell": {"a": 17.545, "b": 3.896, "c": 3.943}, "sites": [["Y", "4c", 0.1398, 0.25, 0.2339], ["As", "4c", 0.0019, 0.25, 0.711], ["Se", "4c", 0.3126, 0.25, 0.2363]], "relaxed_in": "r²SCAN", "starting_structure": "a calculated one from the Materials Project"}, "values": {"plasma_frequency_eV": null, "rms_fermi_velocity_1e5_m_per_s": null, "resistivity_times_mean_free_path_1e-16_ohm_m2": null}, "ground_state": {"method": "r²SCAN", "program": "dft", "energy_above_hull_meV_per_atom": 0, "magnetic_order": "none"}, "notes_on_the_results": {"notes": ["The sums over the Fermi surface are at 300 K, without spin–orbit coupling. The plasma frequency is Drude's, unscreened. All electrons are taken to have one mean free path λ, which isn't calculated. Correlations that make electrons heavier are left out. The figures below failed a check, so they are only a guide, and aren't given as values.", "The plasma frequency is 0.67 eV along b, 0.38 along c and 0.14 along a, with a root mean square of 0.45. The root-mean-square velocity is 5.80 × 10⁵ m/s.", "The resistivity times λ is 800 × 10⁻¹⁶ Ω m² along b, 1800 along c and 12000 along a, with a harmonic mean of 1600. A product of over 999 isn't given as a value, since it is only rough, and the k-mesh's noise can make it far too low.", "With under 0.02 states per eV and atom at the Fermi level the sums are unsure, since the k-meshes may miss or misjudge such small pockets of carriers. The valence and conduction bands overlap by next to nothing, if at all, so the number of carriers depends strongly on the temperature.", "These figures aren't settled: between the two densest k-meshes that were used, the lowest, the middle and the highest plasma frequency differ by 0.03, 0.05 and 0.09 eV, and their root mean square by 13%.", "A plasma frequency under 0.2 eV may be mostly the k-mesh's noise.", "These figures fail our check of the slopes at some points, where the interpolated ones are about 12% too shallow.", "The remaining notes are on the crystal's structure and ground state.", "The ground state's bands, in r²SCAN, touch or overlap only slightly, and that functional can close a real gap."]}, "run_times": {"this_property": ["r²SCAN single point with band energies, 26 runs (12 atoms, 80 k-points): from 7 s (bands at 70 k-points) to 70 s (bands at 1,471 k-points) on 16 vCPUs (AMD EPYC), summing to 18 min.", "BoltzTraP2, band interpolation and Boltzmann transport, 5 runs (12 atoms): from 3 s (7 bands, 70 irreducible k-points) to 36 s (7 bands, 2,452 irreducible k-points) on 4 vCPUs (AMD EPYC), summing to 55 s.", "BoltzTraP2, band interpolation and Boltzmann transport, 2 runs (12 atoms, 7 bands): 2.9 min (6,480 irreducible k-points) and 11 min (13,237 irreducible k-points) on 32 vCPUs.", "Together these used 12 vCPU-hours."]}}